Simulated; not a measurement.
{"formula": "K2Pd3Te4", "space_group": "Fmmm", "property": "relaxed structure and formation energy", "method": {"name": "r²SCAN+rVV10", "program": "dft"}, "notes": ["A learned potential took the relaxation's first steps, and DFT finished it. No distortion of lower symmetry was looked for, except any that an order of spins or orbitals brings, so the crystal may be unstable against one.", "The values with spin–orbit coupling rest on a further run, with no atom moved. All the others leave it out.", "The hull is built from a list of measured and predicted phases of these elements, in the same method. Most of those were relaxed by a learned potential and then loosely by DFT, which in a few left the potential's cell as it was.", "In our tests the cohesive energies of 22 transition metals missed by 0.4 eV per atom on average, and a compound carries its elements' errors in proportion.", "A label such as Pd1 counts that element's sites, in the structure's order.", "The formation energy is relative to bcc K, fcc Pd (ferromagnetic in r²SCAN+rVV10, unlike the real metal; the moments lower that metal by about 10 meV per Pd atom) and trigonal Te.", "Without spin–orbit coupling, a narrow gap in r²SCAN+rVV10 of a compound of Sb, Te, Hg or Tl can be too wide as well as too narrow."], "caution": "Some of these results are doubtful; see the notes after them.", "structure": {"cell": {"a": 6.457, "b": 12.017, "c": 13.525}, "sites": [["K", "8i", 0, 0, 0.3625], ["Pd", "4a", 0, 0, 0], ["Pd", "8e", 0.25, 0.25, 0], ["Te", "16m", 0, 0.161, 0.1314]], "relaxed_in": "r²SCAN+rVV10", "before_relaxation": {"source": "a calculated one, made by putting other elements into a structure from the Materials Project or the Crystallography Open Database and relaxing it with the learned potential PET-OMat", "space_group": "Fmmm", "cell": {"a": 6.922, "b": 11.827, "c": 14.169}, "sites": [["K", "8i", 0, 0, 0.3606], ["Pd", "4a", 0, 0, 0], ["Pd", "8e", 0.25, 0.25, 0], ["Te", "16m", 0, 0.1671, 0.1241]]}}, "values": {"formation_energy_eV_per_atom": -0.675, "energy_above_hull_meV_per_atom": 7, "cohesive_energy_eV_per_atom": 3.47, "band_gap_eV": 0.23, "gap_is_direct": false, "least_direct_gap_eV": 0.48, "density_g_per_cm3": 5.75, "volume_Å3_per_atom": 29.15, "magnetic_order": "none", "formation_energy_with_spin_orbit_eV_per_atom": -0.667, "band_gap_with_spin_orbit_eV": 0.23, "least_direct_gap_with_spin_orbit_eV": 0.48, "dimensions_of_bonding": 3, "is_polar": false, "nearest_neighbours_Å": {"Pd–Te": 2.63, "K–Te": 3.68}, "neighbours": {"K": "8 Te (2 at 3.68, 4 at 3.76 and 2 at 4.08 Å), 1 K at 3.72 Å and 6 Pd (2 at 3.73 and 4 at 3.88 Å)", "Pd1": "4 Te at 2.63 Å [PdTe₄ square, angles 85 to 95°]", "Pd2": "4 Te at 2.63 Å and 2 Pd at 3.23 Å [PdTe₄ square, angles 85 to 95°]", "Te": "3 Pd at 2.63 Å and 4 K (1 at 3.68, 2 at 3.76 and 1 at 4.08 Å)"}, "lowest_mixture_of_other_formulas": [{"formula": "K2PdTe2", "space_group": "Immm", "share_of_atoms": 0.556, "formation_energy_eV_per_atom": -0.928, "structure_is_from": "the Materials Project"}, {"formula": "Pd3Te2", "space_group": "R32", "share_of_atoms": 0.278, "formation_energy_eV_per_atom": -0.389, "structure_is_from": "OQMD"}, {"formula": "PdTe2", "space_group": "P-3m1", "share_of_atoms": 0.167, "formation_energy_eV_per_atom": -0.349, "structure_is_from": "the Materials Project"}], "energy_above_that_mixture_meV_per_atom": 7}, "notes_on_the_results": {"notes": ["With a gap as narrow as this crystal's, r²SCAN+rVV10 can put the wrong valley lowest, as it does in Ge.", "Through its 4 Te, each Pd shares edges with 4 Pd. That count leaves out K.", "Another structure of this formula, one built by analogy with a form of K₂Pd₃Se₄, in space group Fddd, lies 4 meV per atom below the crystal, which counts as a tie, and has nearly the same volume.", "No moments survive from a start with parallel spins.", "The band gap is indirect, from a point near k = (0.59, 0, 0) to a point near k = (0.45, 0, 1). The least direct gap lies at a point near k = (0.67, 0, 0). Here k is in the reciprocal axes of the conventional cell."], "on_the_method": {"known_error": "On compounds with a large volume per atom in our tests, it missed measured formation enthalpies by 0.06 eV per atom and volumes by 1.7% on average. Its competing phases and elements may have used any of our builds. Put on one zero, their energies agreed within 0.13 meV per atom in nine of ten, but about one magnetic run in fifty ended in another state."}}, "run_times": {"relaxation_and_ground_state": ["r²SCAN+rVV10 single point, 4 runs (9 atoms): from 9 s (45 k-points) to 28 s (160 k-points) on 4 vCPUs (Intel Xeon), summing to 70 s.", "r²SCAN+rVV10 relaxation (9 atoms, 60 k-points, 6 steps): 13 s on 4 vCPUs (AMD EPYC 9R45).", "r²SCAN+rVV10 single point with band energies, 5 runs (9 atoms, 96 k-points): from 12 s (bands at 27 k-points) to 47 s (bands at 118 k-points) on 4 vCPUs (Intel Xeon), summing to 1.9 min.", "r²SCAN+rVV10+SOC single point with band energies (9 atoms, 45 k-points, bands at 13 k-points): 33 s on 4 vCPUs (Intel Xeon 6975P-C).", "Together these used 15 vCPU-minutes."]}}